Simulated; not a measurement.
{"formula": "Bi3CoO7", "space_group": "Ama2", "property": "dielectric response", "method": {"name": "r²SCAN+U (U = 2.3 eV on Co) perturbation theory, at 0 K", "program": "dft", "known_error": "In our tests of r²SCAN on salts of Pb or Bi, without spin–orbit coupling, the static permittivity was typically 17% from the measured one and up to 68% (12 crystals), and no electronic permittivity under 10 was compared with a measurement."}, "notes": ["r²SCAN can greatly overstate the polar distortion of a salt of Pb or Bi, and the frequencies and the static permittivity may then be well off.", "The indices and the reflectance, at normal incidence, hold well below the gap and above the vibrations, and the polarisability is by Clausius and Mossotti's relation. A single permittivity is a mean over directions, and the single index and the reflectance follow from the mean electronic permittivity. The principal indices are listed lowest first, and the birefringence is their spread.", "Tensors have x along a and y in the plane of a and b, and a Born tensor is that of the atom at its site's listed position, with a row for each direction of the field. An element's sites are numbered in the structure's order.", "The listed frequencies are harmonic, at Γ and transverse, with each degenerate set given once. Stability away from Γ wasn't calculated.", "The static permittivity is for a cell that keeps its shape, so it leaves out any part from a piezoelectric strain.", "The remaining notes are on the crystal's structure and ground state.", "In a compound of low-spin Fe, Co or Ni without moments, the gap in r²SCAN+U can be too wide as well as too narrow."], "caution": "Some of these results are doubtful; see the notes after them.", "values": {"static_permittivity": 25.5, "electronic_permittivity": 8.48, "ionic_permittivity": 17.1, "refractive_index": 2.91, "principal_refractive_indices": [2.744, 2.951, 3.035], "birefringence": 0.291, "reflectance_below_the_gap": 0.239, "electronic_polarisability_Å3_per_formula_unit": 24.7, "static_permittivity_tensor": [[37.3, 0, 0], [0, 21.2, 0], [0, 0, 18.0]], "electronic_permittivity_tensor": [[9.21, 0, 0], [0, 7.53, 0], [0, 0, 8.71]], "born_charges_e": [{"site": "Bi1", "mean": 4.37, "tensor": [[4.9, 0.71, 0], [-0.23, 4.73, 0], [0, 0, 3.49]]}, {"site": "Bi2", "mean": 4.94, "tensor": [[6.15, 0, 0], [0, 3.8, -0.36], [0, -0.33, 4.88]]}, {"site": "Bi3", "mean": 5.08, "tensor": [[5.18, 0, 0], [0, 5.24, -0.36], [0, -0.07, 4.81]]}, {"site": "Co", "mean": 1.96, "tensor": [[1.31, 0.64, 0], [0.64, 1.79, 0], [0, 0, 2.79]]}, {"site": "O1", "mean": -1.88, "tensor": [[-2.59, 0, 0], [0, -1.0, 0.77], [0, 0.45, -2.05]]}, {"site": "O2", "mean": -2.56, "tensor": [[-3.21, 0, 0], [0, -2.32, 0.13], [0, 0.63, -2.16]]}, {"site": "O3", "mean": -2.81, "tensor": [[-2.21, 0, 0], [0, -3.11, 0.38], [0, 0.25, -3.1]]}, {"site": "O4", "mean": -2.17, "tensor": [[-1.84, 0.23, -0.49], [0.35, -2.41, 0.04], [-0.28, 0.18, -2.24]]}, {"site": "O5", "mean": -2.39, "tensor": [[-2.92, 0.34, 0.33], [0.13, -2.16, -1.07], [0.14, -0.8, -2.08]]}], "infrared_active_frequencies_cm-1": [65, 67, 72, 89, 90, 93, 95, 115, 130, 133, 141, 143, 144, 170, 173, 179, 209, 212, 227, 235, 245, 264, 265, 269, 304, 326, 345, 366, 378, 380, 389, 395, 407, 410, 427, 445, 450, 451, 452, 472, 487, 505, 510, 515, 515, 518, 541, 558, 560, 590], "permittivity_that_each_adds": [0.09, 0.19, 0.02, 0.49, 0.27, 0.88, 0.07, 3.0, 0.06, 0.32, 2.63, 0.01, 0.04, 0.2, 0.0, 0.98, 0.52, 0.82, 0.96, 0.2, 0.01, 0.54, 0.46, 0.78, 0.05, 0.0, 0.01, 0.46, 0.06, 0.19, 0.44, 0.23, 0.0, 0.01, 0.41, 0.36, 0.28, 0.23, 0.32, 0.13, 0.14, 0.01, 0.03, 0.01, 0.0, 0.03, 0.0, 0.09, 0.0, 0.0], "other_optical_frequencies_cm-1": [58, 84, 155, 213, 278, 282, 329, 391, 431, 459, 494, 524, 606], "highest_polar_longitudinal_frequency_cm-1": 590}, "structure": {"cell": {"a": 7.413, "b": 10.132, "c": 7.723}, "sites": [["Bi", "4a", 0, 0, 0], ["Bi", "4b", 0.25, 0.2004, 0.3363], ["Bi", "4b", 0.25, 0.2466, 0.7947], ["Co", "4a", 0, 0, 0.5805], ["O", "4b", 0.25, 0.067, 0.5838], ["O", "4b", 0.25, 0.1338, 0.0168], ["O", "4b", 0.25, 0.3429, 0.555], ["O", "8c", 0.028, 0.3734, 0.2616], ["O", "8c", 0.0433, 0.3724, 0.8919]], "relaxed_in": "r²SCAN+U (U = 2.3 eV on Co)", "starting_structure": "a calculated one from the Alexandria database"}, "ground_state": {"method": "r²SCAN+U", "program": "dft", "energy_above_hull_meV_per_atom": 86, "magnetic_order": "none"}, "notes_on_the_results": {"notes": ["The k-mesh may be coarse for the vibrations. It wasn't refined further, since a small error in their forces would change the static permittivity by under 4%.", "The least direct gap is only 0.67 eV in r²SCAN+U, whose gaps are usually too narrow, and spin–orbit coupling is left out, so the electronic permittivity and the figures that follow from it may be far off.", "Of the 17.1 that the ions add to the mean permittivity, 3.00 comes from the vibration at 115 cm⁻¹ (kinetic energy 50% Bi and 41% O) and 2.63 from that at 141 cm⁻¹ (41% O, 41% Co and 18% Bi). The lowest vibration that adds 0.1 or more is at 67 cm⁻¹ (91% Bi), and adds 0.19. The polar vibrations' mean frequency, weighted by what each adds and taken over inverse squares, is 148 cm⁻¹.", "The lowest optical vibration's kinetic energy is 98% Bi, and the highest one's 99% O.", "The remaining notes are on the crystal's structure and ground state.", "The crystal's relaxation moved far from the starting structure.", "The crystal's relaxation began in space group C222_1 with 22 atoms in the primitive cell, and didn't keep that symmetry."]}, "run_times": {"this_property": ["r²SCAN+U DFPT Γ-point phonons, permittivity and Born charges with their ground state (22 atoms, 144 k-points, further k-points of its own for the field's response): 11 min on 16 vCPUs (Intel Xeon)."]}}